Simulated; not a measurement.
{"formula": "YAu6Zn6", "space_group": "P6/mmm", "property": "electric field gradients and quadrupole couplings", "method": {"name": "r²SCAN", "program": "dft", "known_error": "These runs use's own PAW data, which differ from the ground state's."}, "notes": ["The gradients are for atoms at rest. Vzz is the tensor's principal value of largest size. A coupling is the size of eQVzz/h, for the isotope's tabulated quadrupole moment Q (Stone, IAEA, INDC(NDS)-0833, 2021). A site's number counts its element's sites in the structure's order.", "Spin–orbit coupling is left out, which can move the gradients at and beside Au. In our tests it moved some heavy elements' by next to nothing, and Bi's in Bi₂Se₃ by over half."], "caution": "Some of these results are doubtful; see the notes after them.", "values": {"sites": {"Y": {"Vzz_1e21_V_per_m2": 2.7, "asymmetry": 0.0}, "Au1": {"Vzz_1e21_V_per_m2": -3.23, "asymmetry": 0.0, "Vzz_axis": "along c", "isotope": "197Au", "quadrupole_coupling_size_MHz": 42.7, "highest_NQR_line_MHz": 21.3}, "Au2": {"Vzz_1e21_V_per_m2": -10.9, "asymmetry": 0.0, "Vzz_axis": "along c", "isotope": "197Au", "quadrupole_coupling_size_MHz": 144, "highest_NQR_line_MHz": 71.9}, "Au3": {"Vzz_1e21_V_per_m2": 10.2, "asymmetry": 0.0, "Vzz_axis": "along c (along its bonds to Au and Y)", "isotope": "197Au", "quadrupole_coupling_size_MHz": 135, "highest_NQR_line_MHz": 67.5}, "Zn": {"Vzz_1e21_V_per_m2": 2.33, "asymmetry": 0.73, "isotope": "67Zn", "quadrupole_coupling_size_MHz": 6.87, "highest_NQR_line_MHz": 1.9}}}, "structure": {"cell": {"a": 5.299, "c": 8.908}, "sites": [["Y", "1a", 0, 0, 0], ["Au", "2c", "1/3", "2/3", 0], ["Au", "2d", "1/3", "2/3", 0.5], ["Au", "2e", 0, 0, 0.3352], ["Zn", "6i", 0.5, 0, 0.2511]], "relaxed_in": "r²SCAN", "starting_structure": "a calculated one from the Alexandria database"}, "ground_state": {"method": "r²SCAN", "program": "dft", "energy_above_hull_meV_per_atom": 0, "magnetic_order": "none"}, "notes_on_the_results": {"notes": ["At Au1, a coarser mesh of k-points changes the gradient by 9%.", "By Löwdin's projections in the DFT code, Au1's d orbitals hold 9.69 electrons, and dxy + dx²−y² − (dxz + dyz)/2 − dz² is −0.01, with z along the axis of Vzz; Au2's d orbitals hold 9.80 electrons, and dxy + dx²−y² − (dxz + dyz)/2 − dz² is +0.05, with z along the axis of Vzz; Au3's d orbitals hold 9.76 electrons, and dxy + dx²−y² − (dxz + dyz)/2 − dz² is +0.02, with z along the axis of Vzz. These counts move charge from anions to cations, so they compare only between sites with like neighbours, and to about 0.03 electron. A positive imbalance makes Vzz more positive, but uneven p orbitals, which aren't counted, often outweigh it.", "The gradient at Au1, Au2 and Au3 is less sure than the known error says. Those of linear gold(I) were 11 to 38% too small, and those of square-planar gold(III) up to 1.9 mm/s off, most of all where the measured one is near zero.", "At Y and Zn, a coarser mesh of k-points may change the gradient by up to a quarter, or by 0.04 × 10²¹ V/m² where it is small."]}, "run_times": {"this_property": ["r²SCAN single point with electric field gradients (13 atoms, 1,008 k-points): 47 s on 4 vCPUs (Intel Xeon).", "r²SCAN single point with electric field gradients on a coarser k-mesh as a check (13 atoms, 600 k-points): 23 s on 4 vCPUs (Intel Xeon).", "r²SCAN single point (13 atoms, 600 k-points): 37 s on 4 vCPUs (AMD EPYC).", "Together these used 7.1 vCPU-minutes."]}}